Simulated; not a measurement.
{"formula": "C10H6BrN3S", "space_group": "P-1", "property": "orbital make-up of the electronic states", "method": {"name": "r²SCAN+rVV10, with Löwdin's projections of the states", "program": "our DFT code", "known_error": "In our tests on 61 crystals, our DFT code and VASP agreed within 0.05 eV on a centre and 1 point on a share nine times in ten, but another choice of orbitals often changes a share by 10 to 60% of itself, and typically moves a centre by 0.1 eV, or by 0.3 for an early metal's d and 0.7 for a metal's p."}, "notes": ["Our DFT code projects the states on free atoms' orbitals, made orthogonal by Löwdin's method, and our own script averages over energy, so counts and shares are approximate.", "A shell's centre is the mean energy of the middle 80% of its filled states, over all its element's atoms, and its marks are the means around their 10% and 90% points. Its count includes its share of the bonds, so a formally empty shell has one too.", "Energies are from the valence-band top, and states are counted down to −12 eV. A shell may have gaps between its marks, so its centre is a mean and needn't be a level. Weight in a distant band can pull a mark far out, and the centre too.", "The shares of the highest filled and the lowest empty state are means over any states that are degenerate with them. Those within 0.3 eV can differ, since a flatter band nearby can outweigh that state.", "The rest of the states lies in shells that aren't named, such as most elements' outer s, or in no orbital, as between the atoms.", "These states are calculated without spin–orbit coupling, which would split Br 4p.", "The remaining notes are on the crystal's structure and ground state.", "In a crystal of molecules, the gap in r²SCAN+rVV10 was typically 35 to 45% narrower than by G₀W₀ in our tests."], "caution": "Some of these results are doubtful; see the notes after them.", "values": {"filled_shells": {"C 2p": {"electrons_per_atom": 2.8, "centre_eV": -5.27, "lower_mark_eV": -10.0, "upper_mark_eV": -1.2}, "H 1s": {"electrons_per_atom": 0.7, "centre_eV": -6.44, "lower_mark_eV": -10.3, "upper_mark_eV": -3.9}, "N 2p": {"electrons_per_atom": 3.1, "centre_eV": -5.29, "lower_mark_eV": -10.9, "upper_mark_eV": -1.5}, "S 3p": {"electrons_per_atom": 3.7, "centre_eV": -3.96, "lower_mark_eV": -8.1, "upper_mark_eV": -1.3}, "Br 4p": {"electrons_per_atom": 5.0, "centre_eV": -3.18, "lower_mark_eV": -6.4, "upper_mark_eV": -1.5}}, "shares_within_0.3_eV_of_the_valence_band_top_percent": {"C 2p": 68, "N 2p": 17, "Br 4p": 13, "S 3p": 1, "the rest": 1}, "shares_within_0.3_eV_of_the_conduction_band_bottom_percent": {"C 2p": 47, "N 2p": 44, "S 3p": 4, "Br 4p": 1, "the rest": 4}, "shares_of_the_highest_filled_state_percent": {"C 2p": 67, "N 2p": 16, "Br 4p": 16, "S 3p": 1, "the rest": 1}, "shares_of_the_lowest_empty_state_percent": {"C 2p": 49, "N 2p": 42, "S 3p": 5, "the rest": 4}}, "structure": {"cell": {"a": 6.657, "b": 8.08, "c": 9.369, "alpha": 86, "beta": 89.17, "gamma": 76.94}, "sites": [["C", "2i", 0.0061, 0.2907, 0.4595], ["C", "2i", 0.0916, 0.4933, 0.7827], ["C", "2i", 0.1151, 0.4391, 0.2583], ["C", "2i", 0.1414, 0.0899, 0.6714], ["C", "2i", 0.1691, 0.3323, 0.3805], ["C", "2i", 0.2009, 0.6438, 0.5812], ["C", "2i", 0.2524, 0.5324, 0.7025], ["C", "2i", 0.3203, 0.894, 0.863], ["C", "2i", 0.3502, 0.0747, 0.6664], ["C", "2i", 0.4537, 0.9607, 0.7774], ["H", "2i", 0.1239, 0.4077, 0.8782], ["H", "2i", 0.2366, 0.4729, 0.1921], ["H", "2i", 0.3291, 0.2872, 0.4113], ["H", "2i", 0.4126, 0.4792, 0.7299], ["H", "2i", 0.3813, 0.0688, 0.207], ["H", "2i", 0.4291, 0.1434, 0.5897], ["N", "2i", 0.0088, 0.8109, 0.4192], ["N", "2i", 0.211, 0.8073, 0.3898], ["N", "2i", 0.3255, 0.7083, 0.4853], ["S", "2i", 0.0659, 0.9685, 0.813], ["Br", "2i", 0.3888, 0.7347, 0.0188]], "relaxed_in": "r²SCAN+rVV10", "starting_structure": "a measured one from the Crystallography Open Database"}, "ground_state": {"method": "r²SCAN+rVV10", "program": "our DFT code", "energy_above_hull_meV_per_atom": 370, "magnetic_order": "none"}, "notes_on_the_results": {"notes": ["What a shell has below the lowest energy that is counted, as in the 2s bands of N, O and F, is left out, so its count can be short. That limit may run through a band here, so the marks and centres of C 2p, H 1s and N 2p may depend on it.", "The remaining notes are on the crystal's structure and ground state.", "Its volume ends 6% smaller than in the measured structure from which it began. The calculation leaves out thermal and zero-point expansion."]}, "run_times": {"this_property": ["Our DFT code, r²SCAN+rVV10 single point with density of states (42 atoms, 48 k-points, 378-point k-mesh for the density of states): 92 s on 16 vCPUs (AMD EPYC)."]}}